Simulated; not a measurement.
{"formula": "Pd4PtAu5", "space_group": "P-1", "property": "Mössbauer parameters", "of": {"nucleus": "197Au"}, "method": {"name": "r²SCAN", "program": "dft", "known_error": "Those of linear gold(I) were 11 to 38% too small, and those of square-planar gold(III) up to 1.9 mm/s off, most of all where the measured one is near zero."}, "notes": ["Spin–orbit coupling is left out, which can move the gradients at and beside Pt and Au. In our tests it moved some heavy elements' by next to nothing, and Bi's in Bi₂Se₃ by over half."], "caution": "Some of these results are doubtful; see the notes after them.", "values": {"sites": {"Au1": {"isomer_shift_mm_per_s": null, "quadrupole_splitting_mm_per_s": -0.38, "Vzz_1e21_V_per_m2": -3.47, "asymmetry": 0.38, "Vzz_axis": "along b (towards a neighbouring Pt)"}, "Au2": {"isomer_shift_mm_per_s": null, "quadrupole_splitting_mm_per_s": -0.21, "Vzz_1e21_V_per_m2": -1.8, "asymmetry": 0.77, "Vzz_axis": "along its bonds to Au and Pt"}, "Au3": {"isomer_shift_mm_per_s": null, "quadrupole_splitting_mm_per_s": 0.19, "Vzz_1e21_V_per_m2": 1.7, "asymmetry": 0.48, "Vzz_axis": "towards a neighbouring Au"}}}, "structure": {"cell": {"a": 4.913, "b": 5.68, "c": 6.352, "alpha": 77.11, "beta": 75.05, "gamma": 73.37}, "sites": [["Pd", "2i", 0.201, 0.298, 0.5996], ["Pd", "2i", 0.4028, 0.0981, 0.197], ["Pt", "1a", 0, 0, 0], ["Au", "1c", 0, 0.5, 0], ["Au", "2i", 0.2004, 0.8034, 0.6026], ["Au", "2i", 0.3933, 0.6039, 0.2036]], "relaxed_in": "r²SCAN", "starting_structure": "a calculated one from the Alexandria database"}, "ground_state": {"method": "r²SCAN", "program": "dft", "energy_above_hull_meV_per_atom": 30, "magnetic_order": "none"}, "notes_on_the_results": {"notes": ["The parameters are for atoms at rest. Velocities are for the γ ray of 77.3 keV. The splitting has the sign of eQVzz, for the ground level's tabulated quadrupole moment Q of +547 mb (Stone, IAEA, INDC(NDS)-0833, 2021). A site's number counts its element's sites in the structure's order.", "At Au1 the isomer shift comes out as −0.30 mm/s.", "At Au2 the isomer shift comes out as +0.17 mm/s.", "At Au3 the isomer shift comes out as −0.05 mm/s.", "At Au3, a coarser mesh of k-points changes the quadrupole splitting by 0.01 mm/s.", "By Löwdin's projections in the DFT code, Au1's d orbitals hold 9.73 electrons, and dxy + dx²−y² − (dxz + dyz)/2 − dz² is +0.02, with z along the axis of Vzz; Au2's d orbitals hold 9.73 electrons, and dxy + dx²−y² − (dxz + dyz)/2 − dz² is +0.02, with z along the axis of Vzz; Au3's d orbitals hold 9.74 electrons, and dxy + dx²−y² − (dxz + dyz)/2 − dz² is −0.01, with z along the axis of Vzz. These counts move charge from anions to cations, so they compare only between sites with like neighbours, and to about 0.03 electron. A positive imbalance makes Vzz more positive, but uneven p orbitals, which aren't counted, often outweigh it.", "The isomer shift is against a source in Pt, from the density at the nucleus by a straight line that is fitted to the measured shifts of 12 sites. It misses those by nearly a fifth of their range, so the shift isn't given as a value."]}, "run_times": {"this_property": ["r²SCAN single point with electric field gradients (10 atoms, 2,431 k-points): 2.7 min on 16 vCPUs (Intel Xeon).", "r²SCAN single point with electric field gradients on a coarser k-mesh as a check (10 atoms, 1,170 k-points): 80 s on 16 vCPUs (Intel Xeon).", "r²SCAN single point (10 atoms, 560 k-points): 48 s on 16 vCPUs (Intel Xeon).", "Together these used 78 vCPU-minutes."]}}